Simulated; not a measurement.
{"formula": "Zn2Ga", "space_group": "Cmcm", "property": "orbital make-up of the electronic states", "method": {"name": "r²SCAN, with Löwdin's projections of the states", "program": "our DFT code", "known_error": "In our tests on 61 crystals, our DFT code and VASP agreed within 0.05 eV on a centre and 1 point on a share nine times in ten, but another choice of orbitals often changes a share by 10 to 60% of itself, and typically moves a centre by 0.1 eV, or by 0.3 for an early metal's d and 0.7 for a metal's p."}, "notes": ["Our DFT code projects the states on free atoms' orbitals, made orthogonal by Löwdin's method, and our own script averages over energy, so counts and shares are approximate.", "A shell's centre is the mean energy of the middle 80% of its filled states, over all its element's atoms, and its marks are the means around their 10% and 90% points. Its count includes its share of the bonds, so a formally empty shell has one too.", "In our tests against measurement (in arXiv:1505.05245 and arXiv:2007.11150), r²SCAN put the d states of Zn and Cd 1.6 to 3.2 eV too high.", "Energies are from the Fermi level, and states are counted down to −17 eV. A shell may have gaps between its marks, so its centre is a mean and needn't be a level. Weight in a distant band can pull a mark far out, and the centre too.", "Densities of states are of both spins, and are converged to about 5%, except beside narrow peaks and in dips. Those at the Fermi level are averaged over about 0.1 eV, so beside a steep edge they take in its tail."], "caution": "Some of these results are doubtful; see the notes after them.", "structure": {"cell": {"a": 2.819, "b": 13.288, "c": 5.052}, "sites": [["Zn", "4c", 0, 0.0459, 0.25], ["Zn", "4c", 0, 0.3839, 0.25], ["Ga", "4c", 0, 0.7154, 0.25]], "relaxed_in": "r²SCAN", "starting_structure": "a calculated one from the Alexandria database"}, "values": {"filled_shells": {"Zn 3d": {"electrons_per_atom": 10.0, "centre_eV": -7.96, "lower_mark_eV": -8.5, "upper_mark_eV": -7.5}, "Ga 4s": {"electrons_per_atom": 1.4, "centre_eV": -6.15, "lower_mark_eV": -10.6, "upper_mark_eV": -1.4}, "Ga 4p": {"electrons_per_atom": 2.6, "centre_eV": -4.38, "lower_mark_eV": -9.2, "upper_mark_eV": -0.9}}, "states_at_the_fermi_level_per_eV_per_atom": 0.27, "mean_states_per_eV_per_atom_in_ranges_from_the_fermi_level": {"−1.5 to 0 eV": 0.27, "−0.3 to 0 eV": 0.26, "0 to 0.3 eV": 0.3, "0 to 1.5 eV": 0.33}, "shares_at_the_fermi_level_percent": {"Ga 4p": 34, "Ga 4s": 13, "Zn 3d": 2, "the rest": 51}, "states_at_the_fermi_level_per_eV_per_atom_of_its_element": {"Zn 3d": 0.008, "Ga 4s": 0.1, "Ga 4p": 0.28}}, "ground_state": {"method": "r²SCAN", "program": "our DFT code", "energy_above_hull_meV_per_atom": 95, "magnetic_order": "none"}, "notes_on_the_results": {"notes": ["Within 1.5 eV of the Fermi level the density of states, per eV and atom and averaged over about 0.1 eV, is highest (0.37) at +1.20 eV. Within 1.5 eV of the Fermi level it is lowest (0.26) at −0.20 eV.", "The rest of the states lies in shells that aren't named, such as most elements' outer s, or in no orbital, as between the atoms. At the Fermi level it is so large that the named shells are a poor description. Most metals' empty p shells aren't projected on, so their neighbours' counts and shares take in part of that weight.", "The remaining notes are on the crystal's structure and ground state.", "Another structure of this formula, one from Alexandria in space group P-3m1, lies 29 meV per atom below the crystal."]}, "run_times": {"this_property": ["Our DFT code, r²SCAN single point with density of states (6 atoms, 1,183 k-points, 7,488-point k-mesh for the density of states): 19 s on 16 vCPUs (AMD EPYC)."]}}